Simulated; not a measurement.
{"formula": "Ba4Te3S", "space_group": "P2/c", "property": "orbital make-up of the electronic states", "method": {"name": "r²SCAN+rVV10, with Löwdin's projections of the states", "program": "our DFT code", "known_error": "In our tests on 61 crystals, our DFT code and VASP agreed within 0.05 eV on a centre and 1 point on a share nine times in ten, but another choice of orbitals often changes a share by 10 to 60% of itself, and typically moves a centre by 0.1 eV, or by 0.3 for an early metal's d and 0.7 for a metal's p."}, "notes": ["Our DFT code projects the states on free atoms' orbitals, made orthogonal by Löwdin's method, and our own script averages over energy, so counts and shares are approximate.", "A shell's centre is the mean energy of the middle 80% of its filled states, over all its element's atoms, and its marks are the means around their 10% and 90% points. Its count includes its share of the bonds, so a formally empty shell has one too.", "Energies are from the valence-band top, and states are counted down to −17 eV. A shell may have gaps between its marks, so its centre is a mean and needn't be a level. Weight in a distant band can pull a mark far out, and the centre too.", "The shares of the highest filled and the lowest empty state are means over any states that are degenerate with them. Those within 0.3 eV can differ, since a flatter band nearby can outweigh that state.", "The rest of the states lies in shells that aren't named, such as most elements' outer s, or in no orbital, as between the atoms. Most metals' empty p shells aren't projected on, so their neighbours' counts and shares take in part of that weight.", "The empty d shell of Ba is projected on for the shares, and not for the counts.", "The d shell of Ba is wide enough to take in part of the neighbours' states, so its weight in the filled states can be too high.", "These states are calculated without spin–orbit coupling, which would split Ba 5p and Te 5p.", "The remaining notes are on the crystal's structure and ground state.", "The gap in r²SCAN+rVV10 is typically 20 to 30% too narrow, by our tests.", "With spin–orbit coupling a gap in r²SCAN+rVV10 is usually too narrow, so it needn't be nearer the real one than the gap without."], "values": {"filled_shells": {"Ba 5p": {"electrons_per_atom": 6.0, "centre_eV": -12.47, "lower_mark_eV": -12.8, "upper_mark_eV": -12.0}, "Te 5s": {"electrons_per_atom": 1.9, "centre_eV": -9.26, "lower_mark_eV": -10.5, "upper_mark_eV": -9.1}, "Te 5p": {"electrons_per_atom": 5.4, "centre_eV": -0.95, "lower_mark_eV": -1.8, "upper_mark_eV": -0.4}, "S 3p": {"electrons_per_atom": 5.5, "centre_eV": -1.38, "lower_mark_eV": -1.9, "upper_mark_eV": -0.9}}, "shares_within_0.3_eV_of_the_valence_band_top_percent": {"Te 5p": 85, "Ba 5d": 8, "S 3p": 5, "the rest": 3}, "shares_within_0.3_eV_of_the_conduction_band_bottom_percent": {"Ba 5d": 95, "Te 5p": 2, "the rest": 3}, "shares_of_the_highest_filled_state_percent": {"Te 5p": 89, "S 3p": 6, "Ba 5d": 2, "the rest": 3}, "shares_of_the_lowest_empty_state_percent": {"Ba 5d": 98, "the rest": 2}}, "structure": {"cell": {"a": 8.417, "b": 9.72, "c": 8.393, "beta": 109.52}, "sites": [["Ba", "4g", 0.2559, 0.1351, 0.0108], ["Ba", "4g", 0.2681, 0.3842, 0.4962], ["Te", "2e", 0, 0.1259, 0.25], ["Te", "2e", 0, 0.6237, 0.25], ["Te", "2f", 0.5, 0.8735, 0.25], ["S", "2f", 0.5, 0.3789, 0.25]], "relaxed_in": "r²SCAN+rVV10", "starting_structure": "a calculated one from the Alexandria database"}, "ground_state": {"method": "r²SCAN+rVV10", "program": "our DFT code", "energy_above_hull_meV_per_atom": 31, "magnetic_order": "none"}, "notes_on_the_results": {"notes": ["The highest energy at which Ba 5p holds most of the states is −12.27 eV, and the next band begins 1.45 eV above that."]}, "run_times": {"this_property": ["Our DFT code, r²SCAN+rVV10 single point with density of states, 2 runs (16 atoms, 48 k-points, 294-point k-mesh for the density of states): 76 to 98 s each on 16 vCPUs (AMD EPYC).", "Of these, the runs added for the analysis of the shells (methods run: r²SCAN+rVV10) used 20 vCPU-minutes.", "Of these, the runs added for the analysis of the band edges (methods run: r²SCAN+rVV10) used 26 vCPU-minutes.", "A calculation may also rest on runs that weren't added for it."]}}